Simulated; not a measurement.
{"formula": "BaBiAlO4", "space_group": "P2_1/m", "property": "band gap", "method": {"name": "HSE06, without phonons or spin–orbit coupling, but for the values that name the coupling", "program": "dft", "known_error": "In our tests on crystals other than halides to which it gave 4 to 6 eV, HSE06 missed 14 measured band gaps by 0.4 eV on average, nearly always too narrow, and 28 edges of absorption by as much, either way."}, "notes": ["HSE06's band edges were sought on its k-mesh, at points where the ground state's bands lie at or near their edges, and where its own levels pointed to a narrower gap. So a place that symmetry doesn't fix is usually taken from those bands, and is only rough.", "The change that spin–orbit coupling makes to the gap is from HSE06 made self-consistent with it.", "Coordinates of k are in the reciprocal axes of the conventional cell."], "values": {"band_gap_eV": 4.13, "gap_type": "indirect, but nearly direct", "valence_top_at": "near k = (0.51, 0.28, −0.04)", "conduction_bottom_at": "near k = (0.5, 0.36, −0.48)", "least_direct_gap_eV": 4.15, "least_direct_gap_at": "near k = (0.5, 0.34, −0.47)", "band_gap_with_spin_orbit_eV": 3.99, "gap_type_with_spin_orbit": "direct, or nearly so", "least_direct_gap_with_spin_orbit_eV": 3.99}, "structure": {"cell": {"a": 6.284, "b": 5.793, "c": 7.434, "beta": 114.85}, "sites": [["Ba", "2e", 0.2033, 0.25, 0.4664], ["Bi", "2e", 0.3012, 0.25, 0.0318], ["Al", "2e", 0.7785, 0.25, 0.799], ["O", "2e", 0.952, 0.25, 0.6673], ["O", "2e", 0.9771, 0.25, 0.0538], ["O", "4f", 0.4129, 0.5097, 0.2548]], "relaxed_in": "r²SCAN", "starting_structure": "a calculated one from the Alexandria database"}, "ground_state": {"method": "r²SCAN", "program": "dft", "energy_above_hull_meV_per_atom": 86, "band_gap_eV": 3.37, "band_gap_with_spin_orbit_eV": 3.22, "magnetic_order": "none"}, "run_times": {"this_property": ["HSE06 single point with band energies, 2 runs (14 atoms): 10 s (24 k-points, bands at 8 k-points) and 13 s (20 k-points, bands at 5 k-points) on 16 vCPUs (AMD EPYC).", "HSE06+SOC single point with band energies (14 atoms, 20 k-points, bands at 5 k-points): 80 s on 16 vCPUs (AMD EPYC).", "Together these used 27 vCPU-minutes."]}}